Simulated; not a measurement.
{"formula": "FeOsO4", "space_group": "I4_1md", "property": "refractive index and optical absorption", "method": {"name": "r²SCAN+U by independent particles, moved to HSE06's gap, without excitons, local fields, phonons or spin–orbit coupling", "program": "dft", "known_error": "In our test on PbTe, whose gap spin–orbit coupling nearly closes, this method falsely made it a solar cell of 28% efficiency."}, "notes": ["Spin–orbit coupling, which is left out, may change the gap and this spectrum.", "The onsets share the error of HSE06's gap. In our tests on 44 magnetic insulators of 3d metals, HSE06 missed the measured gap, mostly an edge of absorption, by 0.7 eV on average, and was usually too wide.", "Coordinates of k are in the reciprocal axes of the conventional cell.", "The remaining notes are on the crystal's structure and ground state.", "The ground state's two gaps alone don't show whether spin–orbit coupling has inverted the bands.", "The magnetic orders were compared without spin–orbit coupling, which is strong on Os, and can change which is lowest.", "r²SCAN+U can choose the wrong magnetic order, or give one to a crystal that really has none."], "caution": "Some of these results are doubtful; see the notes after them.", "structure": {"cell": {"a": 6.481, "c": 6.088}, "sites": [["Fe", "4a", 0, 0, 0], ["Os", "4a", 0, 0, 0.4872], ["O", "8b", 0, 0.198, 0.2507], ["O", "8b", 0, 0.1982, 0.7312]], "relaxed_in": "r²SCAN+U (U = 2.5 eV on Fe)", "starting_structure": "a calculated one from the Open Quantum Materials Database"}, "values": {"refractive_index_at_long_wavelengths": 2.97, "electronic_permittivity": 8.8, "refractive_index_at_589_nm": 3.71, "refractive_index_at_589_nm_by_polarisation": {"across c": 3.83, "along c": 3.48}, "birefringence_at_long_wavelengths": 0.109, "birefringence_at_589_nm": 0.357, "abbe_number": null, "onset_of_direct_absorption_at_1_per_μm_eV": 1.56, "onset_above_band_gap_eV": 0.23, "onset_of_direct_absorption_at_10_per_μm_eV": 2.03, "direct_absorption_at_589_nm_per_μm": 15, "efficiency_of_an_ideal_solar_cell_0.5_μm_thick_by_direct_absorption_percent": 26.2}, "ground_state": {"method": "r²SCAN+U", "program": "dft", "energy_above_hull_meV_per_atom": 6, "magnetic_order": "antiferromagnetic"}, "notes_on_the_results": {"notes": ["Spin–orbit coupling takes much of r²SCAN+U's gap, so this spectrum, which lacks it, may be far from the real one.", "Every transition is moved up by 1.14 eV, which makes the least direct gap 1.38 eV, as in HSE06. The band gap in HSE06 is 1.33 eV, and without phonons nothing is absorbed between the two.", "The transition across r²SCAN+U's least direct gap, at the zone-boundary point k = (1, 0, 0), is forbidden or nearly so: its Kane energy 2|p|²/m is under 0.01 eV. No transition at that point up to 3.0 eV higher has a mean Kane energy of 1 eV.", "Some polarisation reaches 1 per μm at 1.52 eV, and at 1.82 eV all of them do, a spread of 0.31 eV. By axis, it is first reached at 1.52 eV across c and 1.82 eV along c.", "Up to 8 eV, the mean ε₂, smoothed by 0.1 eV, has peaks of 12 at 2.8 eV and 8.8 at 4.7 eV.", "Light of 589 nm lies above the direct gap, so the index there is the real part of a complex one, which we haven't tested and which can change fast with the wavelength. The mean index rises by 0.4630 from 656 to 486 nm, for an Abbe number of 5.8, which doesn't count, since the crystal absorbs at or near those wavelengths.", "Sunlight (AM1.5G) offers 35.3 mA/cm² above the band gap of 1.33 eV, of which a film 500 nm thick on a mirror, with no reflection at its front, absorbs 27.8 by direct transitions. With only the radiative loss of a perfect absorber with that gap, a film's efficiency would be 26.2%. That is as uncertain as the absorption near the edge.", "The shift exceeds the gap that it corrects, so the strength of the absorption near the edge is uncertain. Where that absorption is strong, the index is uncertain too, even at long wavelengths. In a magnet one shift for all transitions is crude, and those within an ion's own shell, which colour many such crystals, are missing. If p, d or f levels of Os form a band edge, spin–orbit coupling mixes them, which can brighten a weak or forbidden transition, though not one that parity forbids, and can shrink the spread between polarisations.", "HSE06 can hold up moments and open a false gap in a compound of a 4d or 5d metal that is really a metal, as many ruthenates and molybdates are.", "The remaining notes are on the crystal's structure and ground state.", "The crystal lies 6 meV per atom above another structure of this formula, one from our own calculations in space group P2_12_12.", "The crystal has moments on Os, which has no U, and in our tests on such compounds so narrow a gap in r²SCAN+U was typically a seventh of HSE06's."]}, "run_times": {"this_property": ["HSE06 single point with band energies (12 atoms, 4×4×4 k-mesh, bands at 1 k-point, spin-polarised): 18 s on 16 vCPUs (AMD EPYC).", "r²SCAN+U single point with independent-particle optics (12 atoms, 7×7×7 k-mesh, 107 bands, k·p interpolation between the k-points, spin-polarised): 36 s on 16 vCPUs (AMD EPYC).", "r²SCAN+U single point with independent-particle optics (12 atoms, 7×7×7 k-mesh, 1 k-point for the optics, 35 empty bands, spin-polarised): 41 s on 16 vCPUs (Intel Xeon).", "Together these used 25 vCPU-minutes."]}}